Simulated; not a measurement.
{"formula": "Na5VO5", "space_group": "Pbcm", "property": "dielectric response", "method": {"name": "r²SCAN perturbation theory, at 0 K", "program": "dft", "known_error": "In our tests against measurements, in r²SCAN, electronic permittivities under 5, in transition metals' compounds, were typically 10% off (4 crystals), and static ones under 20 were 4% off (85, mostly measured at room temperature)."}, "notes": ["The indices and the reflectance, at normal incidence, hold well below the gap and above the vibrations, and the polarisability is by Clausius and Mossotti's relation. A single permittivity is a mean over directions, and the single index and the reflectance follow from the mean electronic permittivity. The principal indices are listed lowest first, and the birefringence is their spread.", "Tensors have x along a and y in the plane of a and b, and a Born tensor is that of the atom at its site's listed position, with a row for each direction of the field. An element's sites are numbered in the structure's order.", "The listed frequencies are harmonic, at Γ and transverse, with each degenerate set given once. Stability away from Γ wasn't calculated.", "The remaining notes are on the crystal's structure and ground state.", "In our tests on thirteen oxides of pentavalent V, the gap in r²SCAN was from 13% narrower than the measured one to 30% wider, and more often wider."], "caution": "The crystal's structure or ground state is in some doubt; see the notes after the results.", "structure": {"cell": {"a": 5.742, "b": 15.951, "c": 6.564}, "sites": [["Na", "4c", 0.0209, 0.25, 0], ["Na", "4d", 0.1754, 0.0839, 0.25], ["Na", "4d", 0.5061, 0.2307, 0.25], ["Na", "8e", 0.2805, 0.5814, 0.0145], ["V", "4d", 0.2877, 0.4071, 0.25], ["O", "4d", -0.0089, 0.9461, 0.25], ["O", "4d", 0.1404, 0.6726, 0.25], ["O", "4d", 0.4812, 0.4887, 0.25], ["O", "8e", 0.3448, 0.1532, 0.5391]], "relaxed_in": "r²SCAN", "starting_structure": "a calculated one from the Materials Project"}, "values": {"static_permittivity": 7.07, "electronic_permittivity": 2.86, "ionic_permittivity": 4.21, "refractive_index": 1.69, "principal_refractive_indices": [1.677, 1.697, 1.699], "birefringence": 0.021, "reflectance_below_the_gap": 0.066, "electronic_polarisability_Å3_per_formula_unit": 13.7, "static_permittivity_tensor": [[6.56, 0, 0], [0, 7.32, 0], [0, 0, 7.33]], "electronic_permittivity_tensor": [[2.81, 0, 0], [0, 2.89, 0], [0, 0, 2.88]], "born_charges_e": [{"site": "Na1", "mean": 0.94, "tensor": [[0.86, 0, 0], [0, 1.07, 0], [0, 0.12, 0.88]]}, {"site": "Na2", "mean": 1.1, "tensor": [[1.08, 0.02, 0], [-0.13, 1.01, 0], [0, 0, 1.21]]}, {"site": "Na3", "mean": 1.11, "tensor": [[1.02, -0.04, 0], [-0.01, 1.21, 0], [0, 0, 1.09]]}, {"site": "Na4", "mean": 1.01, "tensor": [[1.09, -0.01, 0], [-0.08, 0.94, -0.21], [-0.08, -0.09, 0.99]]}, {"site": "V", "mean": 2.87, "tensor": [[2.9, -0.01, 0], [-0.01, 2.85, 0], [0, 0, 2.85]]}, {"site": "O1", "mean": -1.6, "tensor": [[-2.69, -0.71, 0], [-0.57, -1.19, 0], [0, 0, -0.91]]}, {"site": "O2", "mean": -1.76, "tensor": [[-1.63, 0.02, 0], [0.02, -1.82, 0], [0, 0, -1.83]]}, {"site": "O3", "mean": -1.53, "tensor": [[-1.75, -0.92, 0], [-0.92, -1.93, 0], [0, 0, -0.91]]}, {"site": "O4", "mean": -1.57, "tensor": [[-0.99, -0.12, 0.27], [-0.18, -1.55, 0.77], [0.35, 0.97, -2.19]]}], "infrared_active_frequencies_cm-1": [66, 110, 112, 126, 127, 128, 133, 154, 158, 159, 166, 167, 171, 177, 180, 189, 202, 203, 205, 215, 221, 225, 226, 230, 232, 237, 252, 268, 280, 285, 332, 341, 348, 365, 367, 373, 375, 378, 379, 400, 408, 422, 423, 799, 800, 803, 831, 841, 847, 897], "permittivity_that_each_adds": [0.02, 0.03, 0.27, 0.3, 0.0, 0.1, 0.21, 0.13, 0.02, 0.22, 0.02, 0.07, 0.03, 0.2, 0.05, 0.58, 0.03, 0.07, 0.05, 0.0, 0.06, 0.0, 0.0, 0.06, 0.35, 0.11, 0.1, 0.0, 0.0, 0.0, 0.0, 0.1, 0.08, 0.0, 0.01, 0.04, 0.21, 0.06, 0.12, 0.06, 0.0, 0.0, 0.0, 0.0, 0.15, 0.14, 0.07, 0.0, 0.04, 0.0], "other_optical_frequencies_cm-1": [47, 59, 72, 72, 105, 110, 113, 120, 126, 129, 130, 134, 134, 138, 144, 148, 152, 154, 158, 159, 163, 164, 169, 172, 182, 187, 189, 192, 195, 198, 203, 203, 203, 204, 206, 208, 208, 212, 215, 221, 227, 232, 235, 235, 236, 239, 240, 245, 256, 285, 292, 336, 344, 345, 346, 347, 359, 371, 373, 374, 374, 378, 380, 380, 396, 402, 410, 411, 412, 424, 804, 818, 819, 835, 836, 840, 841, 853, 861], "highest_polar_longitudinal_frequency_cm-1": 898}, "ground_state": {"method": "r²SCAN", "program": "dft", "energy_above_hull_meV_per_atom": 0, "magnetic_order": "none"}, "notes_on_the_results": {"notes": ["Of the 4.21 that the ions add to the mean permittivity, 0.58 comes from the vibration at 189 cm⁻¹ (kinetic energy 51% Na, 32% O and 17% V) and 0.35 from that at 232 cm⁻¹ (80% Na and 19% O). The lowest vibration that adds 0.1 or more is at 112 cm⁻¹ (69% Na and 28% O), and adds 0.27. The polar vibrations' mean frequency, weighted by what each adds and taken over inverse squares, is 183 cm⁻¹. That leaves out those under 112 cm⁻¹, which together add only 0.05.", "The lowest optical vibration's kinetic energy is 46% Na, 33% O and 21% V, and the highest one's 69% O and 30% V.", "The structure's symmetry forbids piezoelectricity.", "The remaining notes are on the crystal's structure and ground state.", "Learned potentials relaxed some other structures of this formula and put them higher, and DFT didn't calculate them, so one may still be lower."]}, "run_times": {"this_property": ["r²SCAN DFPT Γ-point phonons, permittivity and Born charges with their ground state (44 atoms, 24 k-points, further k-points of its own for the field's response): 1.9 min on 16 vCPUs (AMD EPYC)."]}}